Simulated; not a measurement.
{"formula": "PdAu4", "space_group": "C2/m", "property": "relaxed structure and formation energy", "method": {"name": "r²SCAN", "program": "dft", "known_error": "On alloys and other crystals with few anions or none in our tests, it missed measured formation enthalpies by 0.05 eV per atom and volumes by 1.5% on average. Its competing phases and elements may have used any of our builds. Put on one zero, their energies agreed within 0.13 meV per atom in nine of ten, but about one magnetic run in fifty ended in another state."}, "notes": ["A learned potential took the relaxation's first steps, and DFT finished it. No distortion of lower symmetry was looked for, except any that an order of spins or orbitals brings, so the crystal may be unstable against one.", "The values with spin–orbit coupling rest on a further run, with no atom moved. All the others leave it out.", "The hull is built from a list of measured and predicted phases of these elements, in the same method. Most of those were relaxed by a learned potential and then loosely by DFT, which in a few left the potential's cell as it was.", "In our tests the cohesive energies of 22 transition metals missed by 0.4 eV per atom on average, and a compound carries its elements' errors in proportion.", "The states at the Fermi level are averaged over about 0.1 eV.", "A label such as Au1 counts that element's sites, in the structure's order.", "The formation energy is relative to fcc Pd (ferromagnetic in r²SCAN, unlike the real metal; the moments lower that metal by about 10 meV per Pd atom) and fcc Au."], "caution": "Some of these results are doubtful; see the notes after them.", "values": {"formation_energy_eV_per_atom": -0.057, "energy_above_hull_meV_per_atom": 18, "cohesive_energy_eV_per_atom": 3.61, "band_gap_eV": 0.0, "states_at_fermi_level_per_eV_per_atom": 0.27, "unenhanced_sommerfeld_coefficient_mJ_per_K2_per_mol_of_atoms": 0.65, "density_g_per_cm3": 17.35, "volume_Å3_per_atom": 17.12, "magnetic_order": "none", "formation_energy_with_spin_orbit_eV_per_atom": -0.061, "band_gap_with_spin_orbit_eV": 0.0, "states_at_fermi_level_with_spin_orbit_per_eV_per_atom": 0.29, "dimensions_of_bonding": 3, "is_polar": false, "nearest_neighbours_Å": {"Au–Au": 2.82, "Pd–Au": 2.82}, "neighbours": {"Pd": "10 Au at 2.82 to 2.88 Å", "Au1": "8 Au at 2.82 to 2.89 Å and 2 Pd at 2.84 and 2.88 Å", "Au2": "7 Au at 2.82 to 2.89 Å and 3 Pd (1 at 2.82 and 2 at 2.83 Å)"}, "lowest_mixture_of_other_formulas": [{"formula": "PdAu5", "space_group": "Cmmm", "share_of_atoms": 0.6, "formation_energy_eV_per_atom": -0.064, "structure_is_from": "Alexandria"}, {"formula": "PdAu3", "space_group": "I4/mmm", "share_of_atoms": 0.4, "formation_energy_eV_per_atom": -0.092, "structure_is_from": "the Materials Project"}], "energy_above_that_mixture_meV_per_atom": 18}, "structure": {"cell": {"a": 7.544, "b": 4.873, "c": 4.965, "beta": 110.32}, "sites": [["Pd", "2a", 0, 0, 0], ["Au", "4i", 0.1996, 0, 0.6008], ["Au", "4i", 0.3985, 0, 0.197]], "relaxed_in": "r²SCAN", "before_relaxation": {"source": "a calculated one from the Alexandria database", "space_group": "C2/m", "cell": {"a": 7.654, "b": 4.892, "c": 5.046, "beta": 111.26}, "sites": [["Pd", "2a", 0, 0, 0], ["Au", "4i", 0.1995, 0, 0.6007], ["Au", "4i", 0.3987, 0, 0.197]]}}, "notes_on_the_results": {"notes": ["In a separate calculation of its elastic constants at 0 K, a strain lowered the structure's energy, so it came out mechanically unstable. These values are for it undistorted.", "Another structure of this formula, one built by analogy in space group P4_2/m, lies 14 meV per atom below the crystal. That structure has a formation energy of −0.071 eV per atom and 17.0 Å³ per atom, and is listed with 20 atoms in its primitive cell. On its own mesh of k-points, that structure's gap is zero in r²SCAN.", "No lower state came from starting with parallel spins."]}, "run_times": {"relaxation_and_ground_state": ["The learned potential PET-MAD, first guess at the structure, which DFT may not use (5 atoms): 13 s on 4 vCPUs (AMD EPYC).", "r²SCAN single point, 5 runs (5 atoms): from 6 s (384 k-points, light settings) to 24 s (1,089 k-points) on 4 vCPUs (Intel Xeon), summing to 70 s.", "r²SCAN relaxation (5 atoms, 448 k-points, 5 steps): 18 s on 4 vCPUs (Intel Xeon 6975P-C).", "r²SCAN relaxation (5 atoms, 1,089 k-points, 6 steps): 16 s on 16 vCPUs (Intel Xeon).", "r²SCAN single point with band energies (5 atoms, 567 k-points, bands at 716 k-points): 11 s on 16 vCPUs (AMD EPYC).", "r²SCAN single point with density of states (5 atoms, 231 k-points, 1,848-point k-mesh for the density of states): 8 s on 16 vCPUs (Intel Xeon).", "r²SCAN+SOC single point with density of states (5 atoms, 231 k-points, 1,848-point k-mesh for the density of states): 19 s on 16 vCPUs (AMD EPYC).", "Together these used 21 vCPU-minutes."]}}